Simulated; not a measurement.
{"material": "In₀.₀₆₂₅Al₀.₈₇₅Ga₀.₀₆₂₅As/Zn₀.₃₇₅Cd₀.₀₆₂₅Mg₀.₅₆₂₅S₀.₇₅Se₀.₁₂₅Te₀.₁₂₅ on Ge(110)", "family": "junctions between semiconductors of different families", "design": {"substrate": "Ge", "face": "110", "first": "In0.0625Al0.875Ga0.0625As", "second": "Zn0.375Cd0.0625Mg0.5625S0.75Se0.125Te0.125"}, "junction": "In₀.₀₆₂₅Al₀.₈₇₅Ga₀.₀₆₂₅As/Zn₀.₃₇₅Cd₀.₀₆₂₅Mg₀.₅₆₂₅S₀.₇₅Se₀.₁₂₅Te₀.₁₂₅ on Ge(110)", "substrate": "Ge", "face": "110", "method": "VASP. Each layer is strained to the substrate's lattice and relaxed in r²SCAN+rVV10. Its band edges are HSE06's, plus the shift that spin–orbit coupling gives the valence edge in r²SCAN. A superlattice of the two, relaxed in r²SCAN, lines them up. An alloy's conduction edge is the centre of its lowest unfolded valley. Its valence edge comes from the centre of its cell's three top levels, split again by the standard three-band formula, with its parents' calculated splitting under this strain and the cell's own strength of spin–orbit coupling.", "check_against_measurements": {"summary": "Against 14 measured junctions between families, the barrier for holes missed by 0.38 eV on average and by up to 0.75. Ten have germanium or its tin alloy as one side, six of them from one laboratory, and all ten steps came out too large in size. Only two join a III–V to a II–VI, and both came out about 0.2 eV too small. The other two, with silicon and copper chloride, came out 0.6 eV too small, and silicon-rich layers were left out of these rules after that was seen. Ten were measured on (001), where the offset depends on the interface's make-up, and all were calculated on (110). Barriers for electrons missed by 0.34 on average, their changes were no better than predicting none, and the gaps weren't scored.", "properties": {"barrier for holes": {"bar": "missed, with values 0.38 eV off on average against a bar of 0.34, though its error in a change is 0.17 where predicting no change has 0.49", "least_change_taken_as_resolved": "0.65 eV"}}, "failed": {"barrier for electrons": "an error in a change of 0.34 eV, against a bar of 0.17 and 0.33 for predicting no change"}}, "limits": "The atoms are at rest and the interfaces abrupt. Each layer is taken as coherent and uniform, whether or not it could be grown so. This method's gaps are mostly too small, by up to about 0.3 eV in cubic III–V compounds, 0.5 in cubic II–VI ones and 0.9 in ZnO, so it can close a narrow gap that is really open. Real interfaces between families mix and dope each other, which is left out. Against the centre of the top levels in cells of 256 atoms, in r²SCAN without spin–orbit coupling, an alloy's valence edge was mostly within 0.04 eV, but up to 0.12 too low in alloys of very unlike anions, whose highest, partly localised level lay up to 0.18 above it. The small cell also mixes the valleys, so the conduction edge can lie 0.3 eV above the cell's lowest level, and is then uncertain by about 0.1.", "definition": "A barrier is the step in energy that a carrier meets in passing from the first layer into the second, as the mean of the superlattice's two interfaces. For electrons it is the second layer's conduction edge less the first's, and for holes the first layer's valence edge less the second's.", "barriers_eV": {"HSE06": {"electrons": 0.031, "holes": 1.09}, "HSE06 with spin–orbit coupling": {"electrons": 0.031, "holes": 1.061}}, "alignment_as_calculated": "of type I, with both carriers in the first layer, though its smaller barrier is near enough to zero for the method's error to change the type", "first_layer": {"material": "In0.0625Al0.875Ga0.0625As", "cell": "one special quasirandom structure of 32 atoms", "unstrained_a_by_Vegards_law_A": 5.691, "mean_strain_in_plane_percent": -0.72, "strain_along_growth_axis_percent": 0.43, "mean_tensile_stress_in_plane_GPa": -1.1, "mean_bond_lengths_A": {"Al–As": 2.448, "Ga–As": 2.451, "In–As": 2.585}, "band_gap_eV": {"HSE06": 1.973, "HSE06 with spin–orbit coupling": 1.886}, "HSE06_valleys_above_conduction_edge_eV": {"X": [0.05, 0.06, 0.0], "Δ": [0.18, 0.18, 0.13], "Γ": [0.64], "L": [0.77, 0.78, 0.67, 0.66]}, "splitting_of_top_two_valence_bands_from_its_parents_under_this_strain_eV": 0.058, "small_cells_own_highest_level_above_the_valence_edge_eV": -0.001, "structure_before_relaxing": {"cell_A": [[7.99, 0.0, 0.0], [0.0, 11.3, 0.0], [0.0, 0.0, 8.083]], "symbols": ["Al", "As", "Al", "As", "Al", "As", "Al", "As", "In", "As", "Al", "As", "Al", "As", "Al", "As", "Al", "As", "Ga", "As", "Al", "As", "Al", "As", "Al", "As", "Al", "As", "Al", "As", "Al", "As"], "positions_A": [[0.0, 0.0, 1.01], [0.0, 1.412, 3.031], [1.998, 2.825, 3.031], [1.998, 4.238, 1.01], [0.0, 0.0, 5.052], [0.0, 1.412, 7.073], [1.998, 2.825, 7.073], [1.998, 4.238, 5.052], [0.0, 5.65, 1.01], [0.0, 7.062, 3.031], [1.998, 8.475, 3.031], [1.998, 9.888, 1.01], [0.0, 5.65, 5.052], [0.0, 7.062, 7.073], [1.998, 8.475, 7.073], [1.998, 9.888, 5.052], [3.995, 0.0, 1.01], [3.995, 1.412, 3.031], [5.993, 2.825, 3.031], [5.993, 4.238, 1.01], [3.995, 0.0, 5.052], [3.995, 1.412, 7.073], [5.993, 2.825, 7.073], [5.993, 4.238, 5.052], [3.995, 5.65, 1.01], [3.995, 7.062, 3.031], [5.993, 8.475, 3.031], [5.993, 9.888, 1.01], [3.995, 5.65, 5.052], [3.995, 7.062, 7.073], [5.993, 8.475, 7.073], [5.993, 9.888, 5.052]]}, "structure_after_relaxing": {"cell_A": [[7.99, 0.0, 0.0], [0.0, 11.3, 0.0], [0.0, 0.0, 8.083]], "symbols": ["Al", "As", "Al", "As", "Al", "As", "Al", "As", "In", "As", "Al", "As", "Al", "As", "Al", "As", "Al", "As", "Ga", "As", "Al", "As", "Al", "As", "Al", "As", "Al", "As", "Al", "As", "Al", "As"], "positions_A": [[-0.002, 0.004, 1.009], [0.003, 1.404, 3.031], [2.009, 2.81, 3.047], [2.094, 4.147, 1.01], [-0.002, 0.007, 5.052], [0.0, 1.406, 7.072], [2.01, 2.807, 7.056], [1.997, 4.233, 5.052], [0.001, 5.66, 1.011], [0.0, 7.145, 3.129], [2.015, 8.504, 3.044], [1.998, 9.884, 1.011], [-0.0, 5.653, 5.049], [0.0, 7.144, 6.972], [2.016, 8.503, 7.058], [2.009, 9.907, 5.05], [3.996, 0.002, 1.01], [3.991, 1.383, 3.041], [5.98, 2.803, 3.049], [5.9, 4.149, 1.01], [3.997, 0.007, 5.053], [3.995, 1.385, 7.062], [5.98, 2.803, 7.057], [5.992, 4.233, 5.054], [3.995, 5.653, 1.013], [3.995, 7.058, 3.031], [5.975, 8.504, 3.044], [5.992, 9.883, 1.01], [3.994, 5.654, 5.05], [3.997, 7.055, 7.073], [5.975, 8.503, 7.059], [5.981, 9.906, 5.052]]}}, "second_layer": {"material": "Zn0.375Cd0.0625Mg0.5625S0.75Se0.125Te0.125", "cell": "one special quasirandom structure of 32 atoms", "unstrained_a_by_Vegards_law_A": 5.687, "mean_strain_in_plane_percent": -0.65, "strain_along_growth_axis_percent": 0.51, "mean_tensile_stress_in_plane_GPa": -0.7, "mean_bond_lengths_A": {"Cd–S": 2.525, "Cd–Se": 2.62, "Mg–S": 2.443, "Mg–Se": 2.557, "Mg–Te": 2.703, "Zn–S": 2.362, "Zn–Se": 2.445, "Zn–Te": 2.579}, "band_gap_eV": {"HSE06": 3.093, "HSE06 with spin–orbit coupling": 2.977}, "HSE06_valleys_above_conduction_edge_eV": {"Γ": [0.0], "X": [0.8, 0.8, 0.71], "Δ": [0.97, 0.97, 0.91], "L": [1.47, 1.46, 1.31, 1.33]}, "splitting_of_top_two_valence_bands_from_its_parents_under_this_strain_eV": 0.044, "small_cells_own_highest_level_above_the_valence_edge_eV": 0.081, "structure_before_relaxing": {"cell_A": [[7.99, 0.0, 0.0], [0.0, 11.3, 0.0], [0.0, 0.0, 8.074]], "symbols": ["Zn", "S", "Zn", "S", "Mg", "S", "Zn", "S", "Cd", "S", "Mg", "S", "Mg", "S", "Zn", "S", "Mg", "Te", "Mg", "Se", "Mg", "S", "Zn", "S", "Zn", "Se", "Mg", "S", "Mg", "Te", "Mg", "S"], "positions_A": [[0.0, 0.0, 1.009], [0.0, 1.412, 3.028], [1.998, 2.825, 3.028], [1.998, 4.238, 1.009], [0.0, 0.0, 5.046], [0.0, 1.412, 7.065], [1.998, 2.825, 7.065], [1.998, 4.238, 5.046], [0.0, 5.65, 1.009], [0.0, 7.062, 3.028], [1.998, 8.475, 3.028], [1.998, 9.888, 1.009], [0.0, 5.65, 5.046], [0.0, 7.062, 7.065], [1.998, 8.475, 7.065], [1.998, 9.888, 5.046], [3.995, 0.0, 1.009], [3.995, 1.412, 3.028], [5.993, 2.825, 3.028], [5.993, 4.238, 1.009], [3.995, 0.0, 5.046], [3.995, 1.412, 7.065], [5.993, 2.825, 7.065], [5.993, 4.238, 5.046], [3.995, 5.65, 1.009], [3.995, 7.062, 3.028], [5.993, 8.475, 3.028], [5.993, 9.888, 1.009], [3.995, 5.65, 5.046], [3.995, 7.062, 7.065], [5.993, 8.475, 7.065], [5.993, 9.888, 5.046]]}, "structure_after_relaxing": {"cell_A": [[7.99, 0.0, 0.0], [0.0, 11.3, 0.0], [0.0, 0.0, 8.084]], "symbols": ["Zn", "S", "Zn", "S", "Mg", "S", "Zn", "S", "Cd", "S", "Mg", "S", "Mg", "S", "Zn", "S", "Mg", "Te", "Mg", "Se", "Mg", "S", "Zn", "S", "Zn", "Se", "Mg", "S", "Mg", "Te", "Mg", "S"], "positions_A": [[0.018, 0.103, 0.986], [0.08, 1.369, 2.972], [1.858, 2.872, 3.022], [2.02, 4.104, 1.006], [0.051, 0.089, 5.078], [0.004, 1.465, 7.136], [1.973, 2.796, 7.087], [1.886, 4.078, 5.069], [0.072, 5.727, 0.982], [0.001, 7.099, 3.108], [1.938, 8.56, 3.006], [1.867, 9.932, 0.925], [0.005, 5.649, 5.083], [0.063, 7.145, 6.996], [1.849, 8.603, 7.071], [1.949, 9.87, 5.111], [3.967, -0.087, 0.812], [3.955, 1.398, 3.049], [6.203, 2.879, 3.096], [5.947, 4.181, 0.944], [3.99, -0.129, 5.253], [3.977, 1.504, 7.055], [5.999, 2.752, 7.043], [6.058, 4.158, 5.152], [3.895, 5.494, 1.073], [3.982, 7.01, 2.996], [6.048, 8.561, 3.008], [6.102, 10.004, 1.004], [3.948, 5.383, 4.963], [3.934, 7.072, 7.107], [6.176, 8.622, 7.091], [6.069, 9.938, 5.055]]}}, "superlattice_before_relaxing": {"cell_A": [[7.99, 0.0, 0.0], [0.0, 11.3, 0.0], [0.0, 0.0, 32.333]], "symbols": ["Al", "As", "Al", "As", "Al", "As", "Al", "As", "In", "As", "Al", "As", "Al", "As", "Al", "As", "Al", "As", "Ga", "As", "Al", "As", "Al", "As", "Al", "As", "Al", "As", "Al", "As", "Al", "As", "Al", "As", "Al", "As", "Al", "As", "Al", "As", "In", "As", "Al", "As", "Al", "As", "Al", "As", "Al", "As", "Ga", "As", "Al", "As", "Al", "As", "Al", "As", "Al", "As", "Al", "As", "Al", "As", "Zn", "S", "Zn", "S", "Mg", "S", "Zn", "S", "Cd", "S", "Mg", "S", "Mg", "S", "Zn", "S", "Mg", "Te", "Mg", "Se", "Mg", "S", "Zn", "S", "Zn", "Se", "Mg", "S", "Mg", "Te", "Mg", "S", "Zn", "S", "Zn", "S", "Mg", "S", "Zn", "S", "Cd", "S", "Mg", "S", "Mg", "S", "Zn", "S", "Mg", "Te", "Mg", "Se", "Mg", "S", "Zn", "S", "Zn", "Se", "Mg", "S", "Mg", "Te", "Mg", "S"], "positions_A": [[7.988, 0.004, 1.009], [0.003, 1.404, 3.031], [2.009, 2.81, 3.047], [2.094, 4.147, 1.01], [7.989, 0.007, 5.052], [0.0, 1.406, 7.072], [2.01, 2.807, 7.056], [1.997, 4.233, 5.052], [0.001, 5.66, 1.011], [0.0, 7.145, 3.129], [2.015, 8.504, 3.044], [1.998, 9.884, 1.011], [7.99, 5.653, 5.049], [0.0, 7.144, 6.972], [2.016, 8.503, 7.058], [2.009, 9.907, 5.05], [3.996, 0.002, 1.01], [3.991, 1.383, 3.041], [5.98, 2.803, 3.049], [5.9, 4.149, 1.01], [3.997, 0.007, 5.053], [3.995, 1.385, 7.062], [5.98, 2.803, 7.057], [5.992, 4.233, 5.054], [3.995, 5.653, 1.013], [3.995, 7.058, 3.031], [5.975, 8.504, 3.044], [5.992, 9.883, 1.01], [3.994, 5.654, 5.05], [3.997, 7.055, 7.073], [5.975, 8.503, 7.059], [5.981, 9.906, 5.052], [7.988, 0.004, 9.092], [0.003, 1.404, 11.114], [2.009, 2.81, 11.13], [2.094, 4.147, 9.093], [7.989, 0.007, 13.135], [0.0, 1.406, 15.154], [2.01, 2.807, 15.139], [1.997, 4.233, 13.135], [0.001, 5.66, 9.094], [0.0, 7.145, 11.212], [2.015, 8.504, 11.127], [1.998, 9.884, 9.093], [7.99, 5.653, 13.132], [0.0, 7.144, 15.055], [2.016, 8.503, 15.141], [2.009, 9.907, 13.133], [3.996, 0.002, 9.092], [3.991, 1.383, 11.124], [5.98, 2.803, 11.131], [5.9, 4.149, 9.092], [3.997, 0.007, 13.135], [3.995, 1.385, 15.145], [5.98, 2.803, 15.14], [5.992, 4.233, 13.137], [3.995, 5.653, 9.096], [3.995, 7.058, 11.113], [5.975, 8.504, 11.127], [5.992, 9.883, 9.092], [3.994, 5.654, 13.133], [3.997, 7.055, 15.156], [5.975, 8.503, 15.141], [5.981, 9.906, 13.134], [0.018, 0.103, 17.151], [0.08, 1.369, 19.137], [1.858, 2.872, 19.187], [2.02, 4.104, 17.171], [0.051, 0.089, 21.243], [0.004, 1.465, 23.301], [1.973, 2.796, 23.252], [1.886, 4.078, 21.234], [0.072, 5.727, 17.148], [0.001, 7.099, 19.273], [1.938, 8.56, 19.171], [1.867, 9.932, 17.09], [0.005, 5.649, 21.248], [0.063, 7.145, 23.162], [1.849, 8.603, 23.236], [1.949, 9.87, 21.276], [3.967, 11.213, 16.977], [3.955, 1.398, 19.214], [6.203, 2.879, 19.262], [5.947, 4.181, 17.11], [3.99, 11.171, 21.418], [3.977, 1.504, 23.221], [5.999, 2.752, 23.208], [6.058, 4.158, 21.317], [3.895, 5.494, 17.238], [3.982, 7.01, 19.162], [6.048, 8.561, 19.173], [6.102, 10.004, 17.169], [3.948, 5.383, 21.128], [3.934, 7.072, 23.272], [6.176, 8.622, 23.256], [6.069, 9.938, 21.22], [0.018, 0.103, 25.235], [0.08, 1.369, 27.221], [1.858, 2.872, 27.271], [2.02, 4.104, 25.255], [0.051, 0.089, 29.327], [0.004, 1.465, 31.385], [1.973, 2.796, 31.336], [1.886, 4.078, 29.318], [0.072, 5.727, 25.231], [0.001, 7.099, 27.357], [1.938, 8.56, 27.255], [1.867, 9.932, 25.174], [0.005, 5.649, 29.332], [0.063, 7.145, 31.245], [1.849, 8.603, 31.32], [1.949, 9.87, 29.36], [3.967, 11.213, 25.061], [3.955, 1.398, 27.298], [6.203, 2.879, 27.345], [5.947, 4.181, 25.193], [3.99, 11.171, 29.502], [3.977, 1.504, 31.304], [5.999, 2.752, 31.292], [6.058, 4.158, 29.401], [3.895, 5.494, 25.322], [3.982, 7.01, 27.245], [6.048, 8.561, 27.257], [6.102, 10.004, 25.253], [3.948, 5.383, 29.212], [3.934, 7.072, 31.356], [6.176, 8.622, 31.34], [6.069, 9.938, 29.304]]}, "superlattice_after_relaxing": {"cell_A": [[7.99, 0.0, 0.0], [0.0, 11.3, 0.0], [0.0, 0.0, 32.333]], "symbols": ["Al", "As", "Al", "As", "Al", "As", "Al", "As", "In", "As", "Al", "As", "Al", "As", "Al", "As", "Al", "As", "Ga", "As", "Al", "As", "Al", "As", "Al", "As", "Al", "As", "Al", "As", "Al", "As", "Al", "As", "Al", "As", "Al", "As", "Al", "As", "In", "As", "Al", "As", "Al", "As", "Al", "As", "Al", "As", "Ga", "As", "Al", "As", "Al", "As", "Al", "As", "Al", "As", "Al", "As", "Al", "As", "Zn", "S", "Zn", "S", "Mg", "S", "Zn", "S", "Cd", "S", "Mg", "S", "Mg", "S", "Zn", "S", "Mg", "Te", "Mg", "Se", "Mg", "S", "Zn", "S", "Zn", "Se", "Mg", "S", "Mg", "Te", "Mg", "S", "Zn", "S", "Zn", "S", "Mg", "S", "Zn", "S", "Cd", "S", "Mg", "S", "Mg", "S", "Zn", "S", "Mg", "Te", "Mg", "Se", "Mg", "S", "Zn", "S", "Zn", "Se", "Mg", "S", "Mg", "Te", "Mg", "S"], "positions_A": [[7.973, 0.136, 1.042], [0.0, 1.522, 3.061], [1.993, 2.924, 3.079], [2.074, 4.154, 0.986], [7.982, 0.105, 5.063], [-0.005, 1.521, 7.073], [2.002, 2.928, 7.07], [1.99, 4.366, 5.069], [0.004, 5.677, 1.064], [-0.013, 7.276, 3.094], [2.006, 8.64, 3.021], [1.969, 10.023, 0.991], [7.982, 5.786, 5.037], [-0.006, 7.266, 6.966], [2.011, 8.619, 7.07], [2.004, 10.009, 5.055], [3.981, 0.116, 1.043], [3.979, 1.509, 3.056], [5.983, 2.914, 3.082], [5.903, 4.177, 1.007], [3.989, 0.114, 5.051], [3.987, 1.506, 7.049], [5.976, 2.921, 7.062], [5.985, 4.363, 5.07], [3.979, 5.619, 1.155], [3.986, 7.178, 3.047], [5.962, 8.653, 3.029], [5.987, 10.047, 1.021], [3.988, 5.786, 5.074], [3.991, 7.175, 7.096], [5.97, 8.62, 7.082], [5.972, 10.008, 5.071], [7.986, 0.125, 9.097], [-0.0, 1.521, 11.12], [2.008, 2.926, 11.163], [2.087, 4.261, 9.118], [7.988, 0.129, 13.142], [0.009, 1.495, 15.172], [2.006, 2.899, 15.182], [1.997, 4.35, 13.183], [-0.003, 5.779, 9.086], [-0.004, 7.266, 11.205], [2.012, 8.624, 11.141], [1.992, 10.002, 9.103], [7.991, 5.762, 13.112], [0.003, 7.21, 15.05], [1.982, 8.571, 15.116], [2.01, 10.033, 13.152], [3.991, 0.118, 9.071], [3.987, 1.499, 11.087], [5.975, 2.919, 11.132], [5.896, 4.267, 9.096], [3.989, 0.156, 13.106], [3.986, 1.51, 15.098], [5.985, 2.862, 15.084], [5.989, 4.355, 13.134], [3.989, 5.766, 9.106], [3.992, 7.178, 11.113], [5.97, 8.628, 11.155], [5.989, 10.003, 9.113], [3.989, 5.785, 13.132], [3.979, 7.169, 15.157], [5.999, 8.555, 15.141], [5.971, 10.029, 13.177], [0.021, -0.005, 17.061], [0.086, 1.245, 19.097], [1.884, 2.74, 19.141], [2.061, 4.11, 17.176], [0.036, -0.006, 21.217], [0.012, 1.341, 23.288], [1.986, 2.672, 23.24], [1.915, 3.939, 21.203], [0.07, 5.734, 17.123], [0.006, 6.977, 19.34], [1.938, 8.426, 19.224], [1.895, 9.769, 17.1], [0.032, 5.505, 21.278], [0.071, 7.019, 23.176], [1.86, 8.481, 23.235], [1.939, 9.777, 21.284], [3.996, 11.052, 16.935], [3.972, 1.248, 19.181], [6.201, 2.752, 19.205], [5.912, 4.186, 17.116], [3.982, 11.071, 21.421], [3.988, 1.373, 23.242], [6.008, 2.633, 23.192], [6.077, 4.015, 21.278], [3.902, 5.638, 17.021], [3.978, 6.904, 19.13], [6.046, 8.404, 19.189], [6.107, 9.784, 17.105], [3.974, 5.244, 21.076], [3.953, 6.945, 23.227], [6.193, 8.513, 23.22], [6.062, 9.837, 21.189], [0.024, -0.034, 25.221], [0.08, 1.249, 27.203], [1.87, 2.74, 27.234], [2.033, 3.988, 25.233], [0.032, -0.015, 29.315], [-0.012, 1.383, 31.391], [1.982, 2.747, 31.346], [1.896, 3.946, 29.275], [0.071, 5.605, 25.258], [0.0, 6.982, 27.38], [1.936, 8.446, 27.269], [1.886, 9.805, 25.179], [0.025, 5.526, 29.351], [0.083, 7.05, 31.255], [1.859, 8.578, 31.381], [1.927, 9.764, 29.352], [3.981, 11.097, 25.102], [3.955, 1.249, 27.375], [6.193, 2.742, 27.341], [5.945, 4.055, 25.191], [3.976, 11.022, 29.609], [3.984, 1.373, 31.427], [5.981, 2.747, 31.399], [6.076, 4.026, 29.402], [3.904, 5.394, 25.305], [3.975, 6.886, 27.247], [6.039, 8.43, 27.242], [6.105, 9.868, 25.233], [3.966, 5.222, 29.19], [3.953, 7.001, 31.28], [6.2, 8.554, 31.29], [6.063, 9.838, 29.251]]}, "run_times": ["r²SCAN+rVV10 relaxation of a strained layer in VASP, 2 runs (32 atoms): 1,498 to 3,148 s each on 16 vCPUs (AMD EPYC).", "r²SCAN and HSE06 levels of a strained layer in VASP, 2 runs (32 atoms): 776 to 1,421 s each on 16 vCPUs (AMD EPYC).", "r²SCAN levels of a strained layer, without and with spin–orbit coupling, in VASP, 2 runs (32 atoms): 418 to 724 s each on 16 vCPUs (AMD EPYC).", "r²SCAN relaxation of the superlattice in VASP (128 atoms): 3,484 s on 60 vCPUs (AMD EPYC)."]}